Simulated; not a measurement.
{"title": "The resistivity that dilute Ta adds to Rh", "method": "Plane-wave PAW DFT in our DFT code, at 570 eV with a Fermi–Dirac smearing of 0.1 eV. In a small cell of 64 sites, r²SCAN relaxed each defect from one or more shaken starts with no symmetry, and the lowest end was searched for lower electronic and magnetic states in each functional but LAK, which is run without spin, and only where r²SCAN finds no moment. A moment that gains under 0.01 eV is dropped. That form, and up to two within 0.2 eV of it, were then relaxed with their symmetry held in a large cell of 216 sites at the crystal's own lattice, which chose between them. The resistivity is that of a lone defect in the infinite metal, to all orders in the large cell's self-consistent potential (on 4×4×4 k-points), and is averaged over its equivalent sites and orientations. One at.% is one defect for each 100 of the crystal's atoms. PBEsol, RPBE and LAK take the same structure, scaled to their own volume of the crystal. It's the cold, dilute limit, with no phonons, clusters or Kondo effect, and with no spin–orbit coupling unless that is named.", "our tests": "In our r²SCAN tests on about ten symmetric defects in six good metals, a denser mesh or a smearing of 0.04 eV changed the resistivity by at most 2%, and a cell of half the size by at most 4% (or 5% for one very weak scatterer). On 28 impurities' places, about twice as many fresh starts of the same kinds found nothing lower by more than about 0.01 eV, but other kinds of start often did. The functionals' spread is no bound on the error. Where H, B, C, N, O, F, P, S, Cl or Ar stands for a host atom, it was also searched from farther off that site. That found a lower form or pair at about one site in five, as their records say. Other guests had that search only in a few roomy hosts. About 600 of the searched sites also had a wider search in VASP, which led to a still lower form or pair at about 4% of them, so some of the rest probably have one too.", "lab check": "This method passed its lab check on elemental metals. The main method differed from the measured residual resistivities of 67 solutes and vacancies, in 12 elemental metals, by 30% on average, where our limit for passing is 35%. The 6 vacancies were off by a factor of 1.6 on average (5 too high), and the 12 solutes in cobalt by a factor of 1.6 on average (11 too low). The worst was a magnetic solute, too low by a factor of 4.9 in r²SCAN, but within a quarter in three other functionals. The main method differed from 6 less certain values, among them Ru's only two, by a factor of 2.3 on average. We found no measurement for Rh, Ir or a compound.", "host": {"formula": "Rh", "structure": "fcc", "space group": "Fm-3m (225)", "a, b and c in r²SCAN, Å": [3.802, 3.802, 3.802]}, "defects": [{"defect": "Ta on the Rh site", "the added resistivity in the dilute limit, in µΩ·cm per at.%, as a mean over directions": {"r²SCAN": 2.48, "PBEsol": 2.4, "RPBE": 2.47, "LAK": 2.67}, "the methods' range, as % of their mean": 11, "that resistivity from the small cell, in r²SCAN": {"relaxed": 2.4, "with the host's atoms left on their sites": 2.4, "relaxed, with spin–orbit coupling": 2.64}, "the relaxed defect, in r²SCAN": {"nearest atoms' distances from it, Å (and those of their sites in the perfect crystal)": ["12 Rh at 2.69 (2.69)"], "largest move of a host atom, Å": 0.03, "swelling of the crystal at a fixed number of sites, Å³, from the stress": 3.7, "Bader charge, e": 1.63}, "search": {"starts": 1}}], "series": ["The resistivity of Ta in place of an atom in conductors for wiring", "The resistivity of foreign atoms on the Rh site of Rh"], "structures, in r²SCAN": {"crystal": {"primitive vectors, Å": [[0.0, 1.9011, 1.9011], [1.9011, 0.0, 1.9011], [1.9011, 1.9011, 0.0]], "atoms, Å": ["Rh 0 0 0"], "supercell, in primitive vectors": [[6, 0, 0], [0, 6, 0], [0, 0, 6]]}, "Ta on the Rh site": {"place in the crystal, Å": [0.0, 0.0, 0.0], "nearest atoms, from there": ["Ta 0 0 0", "Rh 1.902 1.902 0", "Rh -1.902 -1.902 0", "Rh 1.902 0 1.902", "Rh 0 -1.902 1.902", "Rh -1.902 0 -1.902", "Rh 0 1.902 -1.902", "Rh 0 1.902 1.902", "Rh -1.902 0 1.902", "Rh -1.902 1.902 0", "Rh 0 -1.902 -1.902", "Rh 1.902 0 -1.902", "Rh 1.902 -1.902 0", "Rh 0 0 3.801", "Rh 0 3.801 0", "Rh -3.801 0 0", "Rh 3.801 0 0", "Rh 0 -3.801 0", "Rh 0 0 -3.801"]}}, "run_times": ["r²SCAN relaxation of the perfect crystal in our DFT code (1 atoms): 4 s on 8 vCPUs (AMD EPYC).", "r²SCAN relaxations from several starts, without symmetry, in our DFT code (64 atoms): 2,457 s on 16 vCPUs (AMD EPYC).", "r²SCAN search for lower electronic states in our DFT code (64 atoms): 1,546 s on 16 vCPUs (AMD EPYC).", "PBEsol stresses of the perfect crystal, for its volume, in our DFT code (1 atoms): 6 s on 8 vCPUs (AMD EPYC).", "PBEsol search for lower electronic states in our DFT code (64 atoms): 191 s on 16 vCPUs (AMD EPYC).", "RPBE stresses of the perfect crystal, for its volume, in our DFT code (1 atoms): 6 s on 8 vCPUs (AMD EPYC).", "RPBE search for lower electronic states in our DFT code (64 atoms): 217 s on 16 vCPUs (AMD EPYC).", "r²SCAN relaxation in our DFT code (216 atoms): 218 s on 16 vCPUs (AMD EPYC).", "r²SCAN residual resistivity in our DFT code, 3 runs (64 to 216 atoms): 64 to 656 s each on 16 vCPUs (AMD EPYC).", "PBEsol residual resistivity in our DFT code (216 atoms): 600 s on 16 vCPUs (AMD EPYC).", "RPBE residual resistivity in our DFT code (216 atoms): 477 s on 16 vCPUs (AMD EPYC).", "LAK stresses of the perfect crystal, for its volume, in our DFT code (1 atoms): 7 s on 8 vCPUs (AMD EPYC).", "LAK residual resistivity in our DFT code (216 atoms): 563 s on 16 vCPUs (AMD EPYC).", "r²SCAN+SOC residual resistivity in our DFT code (64 atoms): 584 s on 16 vCPUs (Intel Xeon).", "r²SCAN single point on the perfect supercell in our DFT code, 2 runs (64 to 216 atoms): 8 to 53 s each on 16 vCPUs (AMD EPYC).", "PBEsol single point on the perfect supercell in our DFT code (216 atoms): 42 s on 16 vCPUs (AMD EPYC).", "RPBE single point on the perfect supercell in our DFT code (216 atoms): 40 s on 16 vCPUs (AMD EPYC).", "r²SCAN stresses of the perfect crystal, for its volume, in our DFT code (1 atoms): 9 s on 8 vCPUs (AMD EPYC)."]}